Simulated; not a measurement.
{"material": "monolayer PdSe₂ on Bi(0001)", "family": "contacts to monolayer semiconductors", "design": {"channel": "PdSe2", "contact": "Bi", "face": null}, "system": "monolayer PdSe₂ on Bi(0001)", "channel": "PdSe₂", "contact": "Bi", "contact_structure": "arsenic type", "contact_face": "(0001)", "method": "One unstrained sheet on a slab of the contact, relaxed in r²SCAN+rVV10 by our DFT code, with 0.1 eV of Gaussian smearing, from a structure that the learned potential PET-MAD had chosen and relaxed. The free sheet's HSE06 band edges, with spin–orbit shifts from r²SCAN in VASP, are placed by the electrostatic potential at the sheet's innermost atoms. The values are the cells' weighted mean.", "check_against_measurements": {"summary": "Against published spectra of 18 monolayers on clean conductors (such as those of Bruix et al.), hole barriers were 0.20 eV off (root mean square, and 0.64 at worst), and the change from one channel to another 0.13 eV off, while three monolayer transistors' electron barriers (Xing et al. and Liu et al.) were 0.16 to 0.63 eV under the calculated ones. The change from one contact to another is much less sure: in those spectra it was 0.23 eV off, no better than predicting no change (0.20), and in devices, mostly of thicker flakes that were calculated as one sheet, it was 0.34 eV off against 0.42, a gain that rests on one laboratory's series, with only 5 of 14 large calculated changes measured at half their size or more. One more measured contact gave no result, as its relaxation didn't settle. A later comparison, with one spectrum each of MoSSe, WSSe, PtTe₂, phosphorene, arsenene and PbI₂ (such as that of Sakano et al.), was worse: their hole barriers were 0.38 eV off (0.73 for phosphorene), and a change of channel 0.41 eV, against 0.73 for predicting none. Beyond those, only the dichalcogenides of Mo and W, PtSe₂, InSe and GaSe were compared. The other properties, the metallic compounds and most of the other contacts weren't.", "properties": {"electron barrier": {"bar": "missed, with an error of 0.23 eV in a change of contact in spectra, against 0.20 for predicting no change, though it met the bar in devices and, over all the spectra, for a change of channel", "least_change_taken_as_resolved": "0.45 eV"}, "hole barrier": {"bar": "missed, with an error of 0.23 eV in a change of contact in spectra, against 0.20 for predicting no change, though it met the bar in devices and, over all the spectra, for a change of channel", "least_change_taken_as_resolved": "0.45 eV"}}, "failed": {"a barrier's change between two contacts, against spectra": "an error in a change of 0.23 eV, against a bar of 0.40 and 0.20 for predicting no change, though it beat that against devices"}}, "limits": "This is an ideal, clean and static contact to an undoped sheet, unlike a metal that is evaporated straight onto one. The free sheet's edges are moved rigidly, which leaves out the contact's screening of the gap and the mixing of their states. Barriers read from transistors can be far lower. Only pure Fe, Co and Ni have spin, and no charge density wave is looked for. The sheet can shift one thin slab's work function by up to about 0.3 eV.", "caution": "Some of these results are doubtful; see the notes after them.", "definitions": "The electron barrier is the sheet's conduction edge less the Fermi level, and the hole barrier the Fermi level less its valence edge. The spacing is between the two facing planes of atoms. The work of separation parts the two without letting either relax.", "free_sheet": {"structure": "pentagonal", "lattice_A": [5.642, 5.847], "ionisation_energy_eV": 5.971, "electron_affinity_eV": 3.726}, "values": {"electron_barrier_eV": 0.727, "hole_barrier_eV": 1.518, "work_function_of_slab_underside_eV": 4.231, "vacuum_level_change_on_adding_sheet_eV": 0.328, "rigid_work_of_separation_J_per_m2": 0.415, "spacing_between_outer_planes_A": 2.658}, "cells": [{"contact_thickness": "6 planes", "contact_strains": [0.0448, -0.0086], "area_A2": 164.92, "weight": 0.5, "values": {"electron_barrier_eV": 0.721, "hole_barrier_eV": 1.524, "work_function_of_slab_underside_eV": 4.227, "vacuum_level_change_on_adding_sheet_eV": 0.325, "rigid_work_of_separation_J_per_m2": 0.413, "spacing_between_outer_planes_A": 2.659}, "largest_force_eV_per_A": 0.019, "structure_from_learned_potential": {"cell_A": [[5.642, 5.847, 0.0], [-16.925, 11.693, 0.0], [0.0, 0.0, 28.019]], "symbols": ["Se", "Se", "Pd", "Pd", "Se", "Se", "Se", "Se", "Pd", "Pd", "Se", "Se", "Se", "Se", "Pd", "Pd", "Se", "Se", "Se", "Se", "Pd", "Pd", "Se", "Se", "Se", "Se", "Pd", "Pd", "Se", "Se", "Bi", "Bi", "Bi", "Bi", "Bi", "Bi", "Bi", "Bi", "Bi", "Bi", "Bi", "Bi", "Bi", "Bi", "Bi", "Bi", "Bi", "Bi", "Bi", "Bi", "Bi", "Bi", "Bi", "Bi", "Bi", "Bi", "Bi", "Bi", "Bi", "Bi", "Bi", "Bi", "Bi", "Bi", "Bi", "Bi", "Bi", "Bi", "Bi", "Bi", "Bi", "Bi", "Bi", "Bi", "Bi", "Bi", "Bi", "Bi", "Bi", "Bi", "Bi", "Bi", "Bi", "Bi"], "positions_A": [[-19.297, 22.298, 20.983], [-17.676, 25.245, 20.977], [-17.112, 23.013, 20.122], [-14.277, 25.938, 20.132], [-16.523, 26.637, 19.421], [-14.87, 23.684, 19.385], [-13.67, 16.464, 20.971], [-12.054, 19.4, 20.954], [-11.465, 17.164, 20.146], [-8.63, 20.088, 20.168], [-10.858, 20.774, 19.4], [-9.211, 17.838, 19.439], [-13.69, 22.34, 20.948], [-12.076, 25.243, 20.983], [-11.47, 23.014, 20.193], [-8.628, 25.947, 20.159], [-10.88, 26.588, 19.432], [-9.241, 23.695, 19.482], [-8.046, 10.641, 21.019], [-6.436, 13.553, 21.012], [-5.831, 11.325, 20.245], [-2.983, 14.247, 20.244], [-5.21, 14.9, 19.46], [-3.6, 12.012, 19.527], [-8.031, 16.459, 20.968], [-6.418, 19.399, 20.982], [-5.822, 17.157, 20.185], [-2.983, 20.083, 20.122], [-5.24, 20.748, 19.429], [-3.591, 17.814, 19.449], [1.448, 4.554, 16.616], [0.109, 0.029, 16.713], [-1.728, 7.838, 16.778], [-2.947, 3.278, 16.784], [-4.872, 11.034, 16.617], [-6.125, 6.483, 16.793], [-7.987, 14.327, 16.812], [-9.219, 9.761, 16.694], [-12.374, 13.006, 16.769], [-10.524, 14.946, 15.207], [-11.795, 10.418, 15.208], [3.254, 6.586, 15.126], [2.022, 1.9, 15.144], [-5.502, 3.92, 15.222], [-1.154, 5.248, 15.188], [-8.623, 7.145, 15.148], [-4.268, 8.38, 15.16], [-7.438, 11.772, 15.148], [3.761, 3.898, 12.691], [-14.417, 11.044, 12.691], [0.627, 7.146, 12.691], [-0.627, 2.598, 12.691], [-2.507, 10.394, 12.691], [-3.761, 5.847, 12.691], [-11.283, 7.795, 12.691], [-6.895, 9.095, 12.691], [-10.029, 12.343, 12.691], [-8.149, 14.292, 11.128], [-9.403, 9.744, 11.128], [0.0, 0.0, 11.128], [-12.537, 12.992, 11.128], [-3.134, 3.248, 11.128], [1.254, 4.547, 11.128], [-6.268, 6.496, 11.128], [-1.88, 7.795, 11.128], [-5.015, 11.044, 11.128], [-10.656, 14.941, 8.575], [-11.91, 10.394, 8.575], [3.134, 6.496, 8.575], [1.88, 1.949, 8.575], [-5.642, 3.898, 8.575], [-1.254, 5.197, 8.575], [-8.776, 7.146, 8.575], [-4.388, 8.445, 8.575], [-7.522, 11.693, 8.575], [-11.283, 7.795, 7.0], [-6.895, 9.095, 7.0], [-14.417, 11.044, 7.0], [-10.029, 12.343, 7.0], [-0.627, 2.598, 7.0], [3.761, 3.898, 7.0], [-3.761, 5.847, 7.0], [0.627, 7.146, 7.0], [-2.507, 10.394, 7.0]]}, "structure_after_dft": {"cell_A": [[5.642, 5.847, 0.0], [-16.925, 11.693, 0.0], [0.0, 0.0, 28.019]], "symbols": ["Se", "Se", "Pd", "Pd", "Se", "Se", "Se", "Se", "Pd", "Pd", "Se", "Se", "Se", "Se", "Pd", "Pd", "Se", "Se", "Se", "Se", "Pd", "Pd", "Se", "Se", "Se", "Se", "Pd", "Pd", "Se", "Se", "Bi", "Bi", "Bi", "Bi", "Bi", "Bi", "Bi", "Bi", "Bi", "Bi", "Bi", "Bi", "Bi", "Bi", "Bi", "Bi", "Bi", "Bi", "Bi", "Bi", "Bi", "Bi", "Bi", "Bi", "Bi", "Bi", "Bi", "Bi", "Bi", "Bi", "Bi", "Bi", "Bi", "Bi", "Bi", "Bi", "Bi", "Bi", "Bi", "Bi", "Bi", "Bi", "Bi", "Bi", "Bi", "Bi", "Bi", "Bi", "Bi", "Bi", "Bi", "Bi", "Bi", "Bi"], "positions_A": [[-19.276, 22.281, 20.954], [-17.686, 25.245, 20.944], [-17.107, 23.019, 20.108], [-14.263, 25.945, 20.058], [-16.512, 26.65, 19.361], [-14.884, 23.697, 19.337], [-13.67, 16.466, 20.852], [-12.041, 19.405, 20.89], [-11.467, 17.179, 20.09], [-8.619, 20.101, 20.014], [-10.849, 20.801, 19.232], [-9.219, 17.837, 19.366], [-13.638, 22.34, 20.882], [-12.085, 25.218, 20.92], [-11.45, 23.034, 20.061], [-8.599, 25.966, 20.116], [-10.845, 26.625, 19.415], [-9.224, 23.754, 19.38], [-8.03, 10.657, 20.899], [-6.428, 13.552, 20.945], [-5.816, 11.343, 20.152], [-2.958, 14.263, 20.149], [-5.178, 14.919, 19.344], [-3.566, 12.026, 19.48], [-7.979, 16.463, 20.911], [-6.442, 19.385, 20.884], [-5.806, 17.176, 20.054], [-2.963, 20.108, 20.085], [-5.204, 20.786, 19.389], [-3.58, 17.876, 19.345], [1.471, 4.508, 16.541], [0.088, 0.054, 16.679], [-1.736, 7.878, 16.785], [-2.944, 3.308, 16.767], [-4.88, 11.035, 16.576], [-6.146, 6.521, 16.779], [-7.976, 14.374, 16.796], [-9.2, 9.755, 16.657], [-12.396, 13.01, 16.775], [-10.535, 14.954, 15.183], [-11.785, 10.446, 15.16], [3.242, 6.62, 15.071], [2.033, 1.865, 15.06], [-5.512, 3.954, 15.19], [-1.153, 5.283, 15.169], [-8.628, 7.152, 15.086], [-4.263, 8.376, 15.109], [-7.442, 11.814, 15.114], [3.761, 3.898, 12.724], [-14.417, 11.044, 12.724], [0.627, 7.146, 12.724], [-0.627, 2.598, 12.724], [-2.507, 10.394, 12.724], [-3.761, 5.847, 12.724], [-11.283, 7.795, 12.724], [-6.895, 9.095, 12.724], [-10.029, 12.343, 12.724], [-8.149, 14.292, 11.154], [-9.403, 9.744, 11.154], [0.0, 0.0, 11.154], [-12.537, 12.992, 11.154], [-3.134, 3.248, 11.154], [1.254, 4.547, 11.154], [-6.268, 6.496, 11.154], [-1.88, 7.795, 11.154], [-5.015, 11.044, 11.154], [-10.656, 14.941, 8.733], [-11.91, 10.394, 8.733], [3.134, 6.496, 8.733], [1.88, 1.949, 8.733], [-5.642, 3.898, 8.733], [-1.254, 5.197, 8.733], [-8.776, 7.146, 8.733], [-4.388, 8.445, 8.733], [-7.522, 11.693, 8.733], [-11.283, 7.795, 7.15], [-6.895, 9.095, 7.15], [-14.417, 11.044, 7.15], [-10.029, 12.343, 7.15], [-0.627, 2.598, 7.15], [3.761, 3.898, 7.15], [-3.761, 5.847, 7.15], [0.627, 7.146, 7.15], [-2.507, 10.394, 7.15]]}}, {"contact_thickness": "8 planes", "contact_strains": [0.0448, -0.0086], "area_A2": 164.92, "weight": 0.5, "values": {"electron_barrier_eV": 0.734, "hole_barrier_eV": 1.511, "work_function_of_slab_underside_eV": 4.235, "vacuum_level_change_on_adding_sheet_eV": 0.331, "rigid_work_of_separation_J_per_m2": 0.416, "spacing_between_outer_planes_A": 2.657}, "largest_force_eV_per_A": 0.01, "structure_from_learned_potential": {"cell_A": [[5.642, 5.847, 0.0], [-16.925, 11.693, 0.0], [0.0, 0.0, 32.048]], "symbols": ["Se", "Se", "Pd", "Pd", "Se", "Se", "Se", "Se", "Pd", "Pd", "Se", "Se", "Se", "Se", "Pd", "Pd", "Se", "Se", "Se", "Se", "Pd", "Pd", "Se", "Se", "Se", "Se", "Pd", "Pd", "Se", "Se", "Bi", "Bi", "Bi", "Bi", "Bi", "Bi", "Bi", "Bi", "Bi", "Bi", "Bi", "Bi", "Bi", "Bi", "Bi", "Bi", "Bi", "Bi", "Bi", "Bi", "Bi", "Bi", "Bi", "Bi", "Bi", "Bi", "Bi", "Bi", "Bi", "Bi", "Bi", "Bi", "Bi", "Bi", "Bi", "Bi", "Bi", "Bi", "Bi", "Bi", "Bi", "Bi", "Bi", "Bi", "Bi", "Bi", "Bi", "Bi", "Bi", "Bi", "Bi", "Bi", "Bi", "Bi", "Bi", "Bi", "Bi", "Bi", "Bi", "Bi", "Bi", "Bi", "Bi", "Bi", "Bi", "Bi", "Bi", "Bi", "Bi", "Bi", "Bi", "Bi"], "positions_A": [[-14.94, 23.648, 25.02], [-13.321, 26.592, 25.02], [-12.757, 24.363, 24.154], [-9.922, 27.287, 24.176], [-12.167, 27.985, 23.465], [-10.513, 25.037, 23.42], [-9.314, 17.817, 24.982], [-7.702, 20.747, 24.972], [-7.108, 18.513, 24.164], [-4.272, 21.439, 24.192], [-6.499, 22.122, 23.422], [-4.85, 19.186, 23.47], [-9.332, 23.684, 24.973], [-7.718, 26.589, 25.014], [-7.114, 24.362, 24.212], [-4.272, 27.296, 24.172], [-6.53, 27.94, 23.461], [-4.889, 25.046, 23.492], [-3.693, 11.994, 25.048], [-2.08, 14.903, 25.043], [-1.475, 12.674, 24.282], [1.374, 15.596, 24.282], [-0.85, 16.244, 23.488], [0.756, 13.362, 23.566], [-3.669, 17.804, 24.994], [-2.06, 20.746, 25.003], [-1.464, 18.504, 24.202], [1.375, 21.43, 24.146], [-0.88, 22.096, 23.451], [0.769, 19.161, 23.468], [1.445, 4.58, 20.811], [0.199, 0.006, 20.643], [-1.74, 7.782, 20.836], [-2.972, 3.281, 20.806], [-4.829, 11.065, 20.725], [-6.123, 6.485, 20.653], [-7.981, 14.295, 20.81], [-9.241, 9.781, 20.841], [-12.431, 13.022, 20.741], [-10.504, 14.888, 19.176], [-11.78, 10.394, 19.236], [3.241, 6.543, 19.206], [2.0, 2.042, 19.147], [-5.518, 3.828, 19.196], [-1.114, 5.223, 19.252], [-8.686, 7.226, 19.173], [-4.232, 8.446, 19.182], [-7.405, 11.716, 19.232], [3.761, 3.898, 16.733], [-14.417, 11.044, 16.733], [0.627, 7.146, 16.733], [-0.627, 2.598, 16.733], [-2.507, 10.394, 16.733], [-3.761, 5.847, 16.733], [-11.283, 7.795, 16.733], [-6.895, 9.095, 16.733], [-10.029, 12.343, 16.733], [-8.149, 14.292, 15.167], [-9.403, 9.744, 15.167], [0.0, 0.0, 15.167], [-12.537, 12.992, 15.167], [-3.134, 3.248, 15.167], [1.254, 4.547, 15.167], [-6.268, 6.496, 15.167], [-1.88, 7.795, 15.167], [-5.015, 11.044, 15.167], [-10.656, 14.941, 12.681], [-11.91, 10.394, 12.681], [3.134, 6.496, 12.681], [1.88, 1.949, 12.681], [-5.642, 3.898, 12.681], [-1.254, 5.197, 12.681], [-8.776, 7.146, 12.681], [-4.388, 8.445, 12.681], [-7.522, 11.693, 12.681], [-11.283, 7.795, 11.118], [-6.895, 9.095, 11.118], [-14.417, 11.044, 11.118], [-10.029, 12.343, 11.118], [-0.627, 2.598, 11.118], [3.761, 3.898, 11.118], [-3.761, 5.847, 11.118], [0.627, 7.146, 11.118], [-2.507, 10.394, 11.118], [-8.149, 14.292, 8.577], [-9.403, 9.744, 8.577], [0.0, 0.0, 8.577], [-12.537, 12.992, 8.577], [-3.134, 3.248, 8.577], [1.254, 4.547, 8.577], [-6.268, 6.496, 8.577], [-1.88, 7.795, 8.577], [-5.015, 11.044, 8.577], [-8.776, 7.146, 7.0], [-4.388, 8.445, 7.0], [-11.91, 10.394, 7.0], [-7.522, 11.693, 7.0], [1.88, 1.949, 7.0], [-10.656, 14.941, 7.0], [-1.254, 5.197, 7.0], [3.134, 6.496, 7.0], [-5.642, 3.898, 7.0]]}, "structure_after_dft": {"cell_A": [[5.642, 5.847, 0.0], [-16.925, 11.693, 0.0], [0.0, 0.0, 32.048]], "symbols": ["Se", "Se", "Pd", "Pd", "Se", "Se", "Se", "Se", "Pd", "Pd", "Se", "Se", "Se", "Se", "Pd", "Pd", "Se", "Se", "Se", "Se", "Pd", "Pd", "Se", "Se", "Se", "Se", "Pd", "Pd", "Se", "Se", "Bi", "Bi", "Bi", "Bi", "Bi", "Bi", "Bi", "Bi", "Bi", "Bi", "Bi", "Bi", "Bi", "Bi", "Bi", "Bi", "Bi", "Bi", "Bi", "Bi", "Bi", "Bi", "Bi", "Bi", "Bi", "Bi", "Bi", "Bi", "Bi", "Bi", "Bi", "Bi", "Bi", "Bi", "Bi", "Bi", "Bi", "Bi", "Bi", "Bi", "Bi", "Bi", "Bi", "Bi", "Bi", "Bi", "Bi", "Bi", "Bi", "Bi", "Bi", "Bi", "Bi", "Bi", "Bi", "Bi", "Bi", "Bi", "Bi", "Bi", "Bi", "Bi", "Bi", "Bi", "Bi", "Bi", "Bi", "Bi", "Bi", "Bi", "Bi", "Bi"], "positions_A": [[-14.924, 23.626, 24.946], [-13.331, 26.59, 24.941], [-12.754, 24.365, 24.104], [-9.909, 27.29, 24.049], [-12.159, 27.997, 23.351], [-10.53, 25.042, 23.332], [-9.318, 17.814, 24.838], [-7.69, 20.749, 24.88], [-7.113, 18.524, 24.081], [-4.264, 21.446, 24.008], [-6.492, 22.144, 23.22], [-4.863, 19.181, 23.364], [-9.28, 23.681, 24.872], [-7.731, 26.562, 24.908], [-7.095, 24.378, 24.044], [-4.246, 27.311, 24.1], [-6.494, 27.972, 23.406], [-4.87, 25.099, 23.361], [-3.675, 12.002, 24.898], [-2.076, 14.896, 24.944], [-1.462, 12.689, 24.149], [1.396, 15.609, 24.15], [-0.825, 16.263, 23.348], [0.786, 13.374, 23.477], [-3.625, 17.806, 24.908], [-2.088, 20.731, 24.877], [-1.453, 18.52, 24.051], [1.391, 21.451, 24.079], [-0.85, 22.131, 23.38], [0.774, 19.217, 23.339], [1.446, 4.612, 20.764], [0.222, -0.035, 20.535], [-1.76, 7.824, 20.771], [-2.989, 3.33, 20.777], [-4.81, 11.059, 20.662], [-6.125, 6.483, 20.566], [-8.005, 14.308, 20.772], [-9.228, 9.831, 20.792], [-12.449, 13.048, 20.665], [-10.499, 14.86, 19.054], [-11.786, 10.403, 19.175], [3.239, 6.583, 19.16], [1.988, 2.081, 19.062], [-5.514, 3.825, 19.097], [-1.122, 5.256, 19.184], [-8.693, 7.266, 19.114], [-4.241, 8.46, 19.08], [-7.392, 11.747, 19.156], [3.761, 3.898, 16.726], [-14.417, 11.044, 16.726], [0.627, 7.146, 16.726], [-0.627, 2.598, 16.726], [-2.507, 10.394, 16.726], [-3.761, 5.847, 16.726], [-11.283, 7.795, 16.726], [-6.895, 9.095, 16.726], [-10.029, 12.343, 16.726], [-8.149, 14.292, 15.15], [-9.403, 9.744, 15.15], [0.0, 0.0, 15.15], [-12.537, 12.992, 15.15], [-3.134, 3.248, 15.15], [1.254, 4.547, 15.15], [-6.268, 6.496, 15.15], [-1.88, 7.795, 15.15], [-5.015, 11.044, 15.15], [-10.656, 14.941, 12.772], [-11.91, 10.394, 12.772], [3.134, 6.496, 12.772], [1.88, 1.949, 12.772], [-5.642, 3.898, 12.772], [-1.254, 5.197, 12.772], [-8.776, 7.146, 12.772], [-4.388, 8.445, 12.772], [-7.522, 11.693, 12.772], [-11.283, 7.795, 11.199], [-6.895, 9.095, 11.199], [-14.417, 11.044, 11.199], [-10.029, 12.343, 11.199], [-0.627, 2.598, 11.199], [3.761, 3.898, 11.199], [-3.761, 5.847, 11.199], [0.627, 7.146, 11.199], [-2.507, 10.394, 11.199], [-8.149, 14.292, 8.782], [-9.403, 9.744, 8.782], [0.0, 0.0, 8.782], [-12.537, 12.992, 8.782], [-3.134, 3.248, 8.782], [1.254, 4.547, 8.782], [-6.268, 6.496, 8.782], [-1.88, 7.795, 8.782], [-5.015, 11.044, 8.782], [-8.776, 7.146, 7.199], [-4.388, 8.445, 7.199], [-11.91, 10.394, 7.199], [-7.522, 11.693, 7.199], [1.88, 1.949, 7.199], [-10.656, 14.941, 7.199], [-1.254, 5.197, 7.199], [3.134, 6.496, 7.199], [-5.642, 3.898, 7.199]]}}], "notes_on_the_results": {"known_limit": "For monolayer PdSe₂ on Bi(0001), the barriers depend on where in the sheet its HSE06 edges are lined up. If r²SCAN+rVV10's potential is read at the face that is away from the contact, in place of the innermost atoms, the electron barrier is about 0.11 eV higher, and the hole barrier as much lower, which is 5% of the sheet's gap. Which reading is the better is untested here, so that is an uncertainty, and not a correction. Both come from the same runs of our DFT code, and differ because the contact doesn't shift the potential evenly through the sheet."}, "run_times": ["starting structure from the learned potential PET-MAD, 2 runs (84 to 102 atoms): 42 to 46 s each on 16 vCPUs (AMD EPYC).", "r²SCAN+rVV10 relaxation in our DFT code (84 atoms): 1,063 s on 16 vCPUs (AMD EPYC).", "r²SCAN+rVV10 single point in our DFT code, 2 runs (84 to 102 atoms): 135 to 232 s each on 60 vCPUs (AMD EPYC).", "r²SCAN+rVV10 single points on the whole and its two parts in our DFT code (84 atoms): 236 s on 16 vCPUs (AMD EPYC).", "r²SCAN+rVV10 relaxation in our DFT code (102 atoms): 553 s on 60 vCPUs (AMD EPYC).", "r²SCAN+rVV10 single points on the whole and its two parts in our DFT code (102 atoms): 299 s on 60 vCPUs (AMD EPYC)."]}